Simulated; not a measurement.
{"property": "how strain changes a hop's barrier", "host": "zinc-blende AlAs", "formula": "AlAs", "defect": "an interstitial Ta", "symbol": "Ta_i", "method": "Plane-wave PAW DFT, in a supercell of 256 sites with one k-point away from Γ, Gaussian smearing of 0.01 eV and no symmetry, at 0 K and without vibrations, dispersion or spin–orbit coupling. The starts are the lowest form and the highest saddle of the lowest path for long-range travel that a search with elastic bands had found in r²SCAN, without strain and with an older build. r²SCAN relaxed the atoms to 0.005 eV/Å without strain, and to 0.01 at each strain of the series. The saddle, to twice those forces, came from a minimum-mode search that tested its curvature and order once but not its ends, and was mostly followed by relaxations across that mode and our own Newton steps along it. HSE06 and PBEsol each moved the atoms again, without strain. Each method has its own lattice and elastic constants, and its cutoff's middle is 450 eV in r²SCAN, 390 eV in HSE06 and 390 eV in PBEsol. Each relaxed cell was searched for lower electronic states, with an open shell's net spin held. A strained one starts from the unstrained structure and magnetic order, so another form may come lower under strain. Dipoles come from the stress less the perfect supercell's, averaged over the defect's own symmetry. Charged formation energies have Kumagai and Oba's correction, with r²SCAN's static permittivity and its slope in the strain. Their dipoles take the band edge's own slope, in place of the program's estimated offset. A barrier is a plain difference of energies.", "known_error": "This kind missed its check against measurements. The main methods missed five measured migration volumes, all small, by 93% of their mean size on average. Only one was in a host with a gap, germanium, where r²SCAN has the right sign but over twice the size. No saddle's anisotropy was checked. A migration volume can depend on the supercell's size, mostly in oxides and Ge. In r²SCAN a larger supercell changed 13 of 77 migration volumes by over 10% and 0.5 Å³, with a median of 19% among those. Ten of them were among the 32 in oxides, and two among the five in Ge.", "definitions": "Strain and stress are positive in tension. The conventional cell's a lies along x and its b in the plane of x and y, and tensors are listed as xx, yy, zz, yz, xz and xy. The elastic dipole is minus the formation energy's slope in the strain, with the atoms' chemical potentials fixed. The relaxation volume is that energy's slope in the pressure, where 1 Å³ is 6.24 meV/GPa. It's the crystal's change of volume at a fixed number of sites. An atom's listed neighbours are only its nearest, and may leave out bonds that are over about a tenth longer. A charged defect's values depend on where its electrons go, and have the Fermi level tied to the valence band's top unless they name the conduction band. Where a strain splits either edge, dipoles and slopes take its mean. The barrier is the saddle's energy over the lowest form's, which needn't lie beside it, and leaves out the defect's formation. The migration dipole is the saddle's less the mean over the lowest form's orientations, and a positive migration volume means that pressure raises the barrier. Under biaxial strain the crystal is a film on the named plane with a free face, and under uniaxial stress a bar along the named direction with free sides, both by linear elasticity. Planes or directions that are alike in r²SCAN are listed apart where another method tells them apart. They may be alike only by chance. Otherwise that method's state has less symmetry, or a slight distortion was averaged away in r²SCAN, and then which of them is singled out is arbitrary. Slopes are for the printed orientation under each equivalent plane or direction. The series takes at each sign the one that lowers the energy most, as if the defect could turn, and does so for the form and the saddle separately, so it gives the easiest copy of this hop, which needn't be enough for long-range travel. The barrier's slopes hold only while a strain splits the lowest form's orientations by less than kT.", "notes": ["By the search, a change of spin on the way could lower the barrier.", "This charge needn't be the stable one at a given Fermi level.", "In HSE06 the program doubted the state or energy of the saddle (changed_orbitals).", "The test that the saddle is of first order didn't settle.", "At some strains the program doubted the state or energy of the saddle (changed_orbitals)."], "host_crystal": {"space_group": "F-43m", "a_b_c_Å": {"r²SCAN": [5.679, 5.679, 5.679], "HSE06": [5.683, 5.683, 5.683], "PBEsol": [5.674, 5.674, 5.674]}, "volume_per_atom_Å3": {"r²SCAN": 22.89, "HSE06": 22.94, "PBEsol": 22.84}, "bulk_modulus_GPa": {"r²SCAN": 76, "HSE06": 76, "PBEsol": 72}, "elastic_constants_in_r²SCAN_GPa": {"C11": 116, "C12": 55, "C44": 58}, "band_gap_eV": {"r²SCAN": 1.81, "HSE06": 2.09, "PBEsol": 1.34}, "gap_under_pressure_meV_per_GPa": {"r²SCAN": -19.6, "HSE06": -21.4, "PBEsol": -23.3}}, "lowest_form": {"charge": 2, "net_spin_μB": 3, "structure_in_r²SCAN": {"point_group_within_0.04_Å": "-43m", "in_words": "One Ta lies between the sites, with 4 Al at 2.68 Å and 6 As at 2.82 Å. The largest moments, in μB, are 1.72 on Ta.", "nearest_atoms_Å": ["Ta 0.00 0.00 0.00", "Al 1.55 -1.55 1.55", "Al -1.55 1.55 1.55", "Al -1.55 -1.55 -1.55", "Al 1.55 1.55 -1.55", "As -2.82 0.00 0.00", "As 0.00 -2.82 0.00", "As 2.82 0.00 0.00", "As 0.00 2.82 0.00", "As 0.00 0.00 2.82", "As 0.00 0.00 -2.82"]}, "Bader_charges_and_volumes_in_r²SCAN": "Ta +0.63 e and 18.6 Å³; the perfect host's Al +2.11 e and 7.2 Å³; the perfect host's As -2.11 e and 38.6 Å³", "elastic_dipole_eV": {"r²SCAN": [5.3, 5.3, 5.3, 0.0, 0.0, 0.0], "HSE06": [4.9, 4.9, 4.9, 0.0, 0.0, 0.0], "PBEsol": [4.2, 4.2, 4.2, 0.0, 0.0, 0.0]}, "relaxation_volume_Å3": {"r²SCAN": 11.1, "HSE06": 10.4, "PBEsol": 9.4}, "relaxation_volume_with_the_Fermi_level_at_the_conduction_band_Å3": {"r²SCAN": 4.8, "HSE06": 3.5, "PBEsol": 1.9}}, "saddle": {"charge": 2, "net_spin_μB": 3, "structure_in_r²SCAN": {"point_group_within_0.04_Å": "1", "in_words": "One Ta lies between the sites, with 3 As at 2.49 to 2.60 Å and 3 Al at 2.66 to 2.70 Å. The host's other largest moves are Al by 0.40 Å, Al by 0.40 Å and Al by 0.34 Å. The largest moments, in μB, are 1.63 on Ta, 0.16 on As, 0.12 on Al and 0.10 on Al.", "nearest_atoms_Å": ["Ta 0.00 0.00 0.00", "As 0.54 0.66 2.34", "As -2.37 0.66 -0.60", "As 0.62 -2.44 -0.68", "Al 2.33 -1.06 0.74", "Al -0.84 -1.01 -2.34", "Al -0.94 2.38 0.85"]}, "Bader_charges_and_volumes_in_r²SCAN": "Ta +0.52 e and 21.3 Å³", "elastic_dipole_eV": {"r²SCAN": [11.5, 13.4, 11.3, 1.8, 0.2, -1.9], "HSE06": [12.9, 12.9, 9.3, 1.2, 1.2, -1.6], "PBEsol": [10.9, 12.0, 9.6, 1.6, 0.4, -1.3]}, "relaxation_volume_Å3": {"r²SCAN": 25.5, "HSE06": 24.8, "PBEsol": 24.1}, "relaxation_volume_with_the_Fermi_level_at_the_conduction_band_Å3": {"r²SCAN": 19.2, "HSE06": 18.0, "PBEsol": 16.6}}, "hop": {"largest_moves_between_its_ends": "Ta by (1.3, 1.3, -1.3) Å", "barrier_eV": {"r²SCAN": 2.45, "HSE06": 2.52, "PBEsol": 2.34}, "migration_dipole_eV": {"r²SCAN": [6.2, 8.1, 6.0, 1.8, 0.2, -1.9], "HSE06": [8.0, 8.0, 4.4, 1.2, 1.2, -1.6], "PBEsol": [6.7, 7.7, 5.4, 1.6, 0.4, -1.3]}, "migration_volume_Å3": {"r²SCAN": 14.4, "HSE06": 14.4, "PBEsol": 14.7}, "slopes_of_the_barrier": {"meV_per_%_of_biaxial_strain": {"(0 0 1)": {"r²SCAN": -86, "HSE06": -118, "PBEsol": -90}, "(0 1 0)": {"r²SCAN": -45, "HSE06": -48, "PBEsol": -43}, "(1 0 0)": {"r²SCAN": -82, "HSE06": -48, "PBEsol": -64}}, "meV_per_%_of_strain_under_uniaxial_stress": {"[1 1 0]": {"r²SCAN": -23, "HSE06": -41, "PBEsol": -30}, "[1 -1 0]": {"r²SCAN": -62, "HSE06": -74, "PBEsol": -58}, "[1 0 -1]": {"r²SCAN": -20, "HSE06": -12, "PBEsol": -17}, "[0 1 1]": {"r²SCAN": -59, "HSE06": -36, "PBEsol": -48}, "[0 1 -1]": {"r²SCAN": -22, "HSE06": -12, "PBEsol": -14}, "[1 0 1]": {"r²SCAN": -25, "HSE06": -36, "PBEsol": -25}}}, "classical_rates_with_an_assumed_prefactor_of_1e13_per_s": {"at_400_°C": {"log10_of_hops_per_s": {"r²SCAN": -5.3, "HSE06": -5.8, "PBEsol": -4.5}, "factor_at_1_GPa_of_pressure": {"r²SCAN": 0.21, "HSE06": 0.21, "PBEsol": 0.21}, "range_of_the_methods_in_decades": 1.3}}}, "agreement_of_the_methods": "Each of the defect's volumes and slopes has 3 methods. Of the 14 that aren't close to zero, they agree on every sign, and their range is a median 28% of the largest size.", "series_in_r²SCAN": {"hydrostatic_pressure": {"volume_change_%": [-1.5, 0.0, 1.5], "pressure_GPa": [1.17, 0.0, -1.1], "lowest_form": {"mean_distance_from_Ta_to_its_4_nearest_Al_Å": [2.673, 2.681, 2.69]}, "saddle": {"mean_distance_from_Ta_to_its_3_nearest_As_Å": [2.531, 2.54, 2.55]}, "barrier_eV": [2.548, 2.445, 2.344]}, "biaxial_strain_on_(0 0 1)_unless_another_is_named": {"strain_%": [-2.0, -1.0, 0.0, 1.0, 2.0], "stress_GPa": [-2.55, -1.23, 0.0, 1.15, 2.24], "volume_change_per_unit_strain": 1.05, "lowest_form": {"mean_distance_from_Ta_to_its_4_nearest_Al_Å": [2.67, 2.676, 2.681, 2.687, 2.693]}, "saddle": {"plane": ["(0 1 0)", "(0 1 0)", null, "(0 0 1)", "(0 0 1)"], "mean_distance_from_Ta_to_its_3_nearest_As_Å": [2.528, 2.534, 2.54, 2.549, 2.552]}, "barrier_eV": [2.513, 2.485, 2.445, 2.335, 2.2]}, "uniaxial_stress_along_[1 1 0]_unless_another_is_named": {"strain_%": [-1.0, 0.0, 1.0], "stress_GPa": [-1.2, 0.0, 1.15], "volume_change_per_unit_strain": 0.52, "lowest_form": {"mean_distance_from_Ta_to_its_4_nearest_Al_Å": [2.679, 2.681, 2.684]}, "saddle": {"direction": ["[1 0 -1]", null, "[1 -1 0]"], "mean_distance_from_Ta_to_its_3_nearest_As_Å": [2.54, 2.54, 2.548]}, "barrier_eV": [2.46, 2.445, 2.379]}}, "run_times": ["r²SCAN relaxation and search for lower states of the perfect supercell, in the DFT code (256 atoms): 180 s on 32 vCPUs (AMD EPYC).", "r²SCAN relaxation and search for lower states, in the DFT code (257 atoms): 516 s on 32 vCPUs (AMD EPYC 9755).", "r²SCAN relaxations and searches for lower states under strain of the perfect supercell, in the DFT code, 6 runs (256 atoms): 357 to 1,077 s each on 32 vCPUs (AMD EPYC).", "r²SCAN relaxations and searches for lower states under strain, in the DFT code (257 atoms): 3,735 s on 32 vCPUs (AMD EPYC 9755).", "r²SCAN saddle search and search for lower states, in the DFT code (257 atoms): 9,340 s on 32 vCPUs (AMD EPYC 9755).", "r²SCAN saddle searches and searches for lower states under strain, in the DFT code (257 atoms): 33,057 s on 32 vCPUs (Intel Xeon).", "HSE06 relaxation and search for lower states of the perfect supercell, in the DFT code (256 atoms): 62 s on one H200.", "HSE06 relaxation and search for lower states, in the DFT code (257 atoms): 70 s on one H100.", "HSE06 saddle search and search for lower states, in the DFT code (257 atoms): 1,425 s on one H100.", "PBEsol relaxation and search for lower states of the perfect supercell, in the DFT code (256 atoms): 256 s on 16 vCPUs (AMD EPYC).", "PBEsol relaxation and search for lower states, in the DFT code (257 atoms): 745 s on 16 vCPUs (AMD EPYC 9755).", "PBEsol saddle search and search for lower states, in the DFT code (257 atoms): 8,232 s on 16 vCPUs (AMD EPYC 9755)."]}